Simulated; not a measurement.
{"formula": "Ra3PbS4", "space_group": "Pmmm", "property": "effective masses", "method": {"name": "r²SCAN+rVV10 without spin–orbit coupling or phonons, as the bare bands' conductivity masses, averaged over each edge's carriers at 300 K", "program": "The DFT code and BoltzTraP2 26.3.1", "known_error": "Without spin–orbit coupling, masses in compounds of Tl, Pb, Bi, Po or At can be far off, and in our tests on two lead chalcogenides were about four times the measured ones or more."}, "notes": ["A carrier's mass is the harmonic mean over directions.", "The distance to the next band is the least at one k-point, among the states within 0.1 eV of the edge.", "Spin–orbit coupling on its heavy atoms can change the masses markedly.", "Coordinates of k are in the reciprocal axes of the conventional cell.", "The remaining notes are on the crystal's structure and ground state.", "Nearly all the compounds of Ra from which the hull is built are copies of like elements' compounds, so a missing competing phase is likelier than usual.", "The gap in r²SCAN+rVV10 is typically 20 to 30% too narrow, by our tests.", "With spin–orbit coupling a gap in r²SCAN+rVV10 is usually too narrow, so it needn't be nearer the real one than the gap without."], "values": {"electron_mass_mₑ": 0.32, "electron_masses_by_direction_mₑ": {"along b": 0.11, "along a": 2.1, "along c": 27}, "electron_density_of_states_mass_mₑ": 1.2, "effective_density_of_conduction_states_at_300_K_per_cm3": 3.3e+19, "conduction_bottom_at": "zone-boundary point k = (0.5, 0.5, 0.5)", "distance_to_the_next_conduction_band_eV": 1.1, "hole_mass_mₑ": 0.78, "hole_masses_by_direction_mₑ": {"along b": 0.48, "along c": 0.97, "along a": 1.4}, "hole_density_of_states_mass_mₑ": 1.3, "effective_density_of_valence_states_at_300_K_per_cm3": 3.5e+19, "valence_top_at": "zone-boundary point k = (0.5, 0.5, 0.5)", "distance_to_the_next_valence_band_eV": 0.19}, "structure": {"cell": {"a": 4.543, "b": 6.443, "c": 9.108}, "sites": [["Ra", "1a", 0, 0, 0], ["Ra", "2t", 0.5, 0.5, 0.2568], ["Pb", "1c", 0, 0, 0.5], ["S", "1e", 0, 0.5, 0], ["S", "1g", 0, 0.5, 0.5], ["S", "2s", 0.5, 0, 0.2663]], "relaxed_in": "r²SCAN+rVV10", "starting_structure": "a guess, made by putting other elements into another crystal's structure, with its cell estimated from like compounds, by learned potentials and a fit to DFT's volumes"}, "ground_state": {"method": "r²SCAN+rVV10", "program": "dft", "energy_above_hull_meV_per_atom": 32, "magnetic_order": "none"}, "run_times": {"this_property": ["r²SCAN+rVV10 single point with band energies (8 atoms, 36 k-points, bands at 48 k-points): 39 s on 4 vCPUs (Intel Xeon).", "r²SCAN+rVV10 single point with band energies, 5 runs (8 atoms, 36 k-points): from 11 s (bands at 271 k-points) to 30 s (bands at 320 k-points) on 16 vCPUs, summing to 1.7 min.", "BoltzTraP2, band interpolation and Boltzmann transport (8 atoms, 8 bands, 791 irreducible k-points): 19 s on 4 vCPUs (Intel Xeon).", "Together these used 32 vCPU-minutes."]}}